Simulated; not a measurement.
{"formula": "Cu3VTe3S", "space_group": "R3m", "property": "point defect", "of": {"defect": "interstitial H"}, "method": {"name": "HSE06 supercell at one k-point, with the atoms held where r²SCAN left them after a search in PBEsol, and corrected for its size", "program": "VASP 6.6.1, with our DFT code for the band gap and the permittivities, our DFT code for the step to the valence-band top, and pydefect 0.10.1 for the correction", "known_error": "Hydrogen's levels were 0.09 eV from measured ones on average in eight semiconductors. Any check of this hybrid's levels against measurement, here or in the notes, used r²SCAN's step from the supercell's highest filled level to the valence-band top. None was repeated with the hybrid's own step, which is used here. That step is calculated in our DFT code, and is taken to be the same in VASP."}, "notes": ["Charges from +1 to −1 were calculated, in a supercell of 48 atoms whose images lie 9.9 Å apart. There, at one mean-value k-point, away from Γ, VASP relaxed eleven defect structures with PBEsol, and then, with r²SCAN, the best at each charge that the defect held. A relaxation stops, often at its first step in the second functional, once it is predicted to gain under 4 meV more in the first or 8 meV in the second, and that gain is counted. One that runs out of steps may have up to 50 meV left. The size correction (after Kumagai and Oba) uses a static permittivity of 9.6 to 10.3 by axis.", "Only its likeliest places were calculated, so a lower one may have been missed. Only the nearest neighbours are listed, so longer bonds may be left out.", "The remaining notes are on the crystal's structure and ground state.", "r²SCAN puts Cu's and Ag's filled d levels too high, so such a compound's gap is typically 0.6 to 1.1 eV too narrow, and can close."], "caution": "Some of these results are doubtful; see the notes after them.", "values": {"host_band_gap_eV": 1.05, "stable_charges": [0, -1], "transition_levels": [{"charges": "0/-1", "above_valence_band_eV": 0.85, "below_conduction_band_eV": 0.2}]}, "structure": {"cell": {"a": 8.055, "c": 10.308}, "sites": [["Cu", "9b", 0.1599, 0.8401, 0], ["V", "3a", 0, 0, 0.1677], ["Te", "9b", 0.1727, 0.8273, 0.2496], ["S", "3a", 0, 0, 0.9538]], "relaxed_in": "r²SCAN", "starting_structure": "a calculated one, made by putting other elements into a structure from the Materials Project or the Crystallography Open Database and relaxing it with the learned potential PET-OMat"}, "ground_state": {"method": "r²SCAN", "program": "our DFT code", "energy_above_hull_meV_per_atom": 3, "magnetic_order": "none"}, "notes_on_the_results": {"notes": ["VASP then ran HSE06 on four of the defect's structures and on the perfect cell, with the atoms held. Those are the states that were stable in r²SCAN or might become so, and the hybrid hasn't tested any other charge. The valence-band top is the perfect cell's highest level, moved by HSE06's own step from its k-point to the true top, and the gap of 1.0 eV is HSE06's by our DFT code. These values leave out spin–orbit coupling, which narrows the ground state's gap by 0.04 eV. The step from the perfect cell's highest filled level to the valence-band top is 0.36 eV, by two HSE06 runs in our DFT code on r²SCAN's structures: the perfect supercell at its one k-point, and the crystal's own cell on a k-mesh. Having only one k-point shifts that level, usually downwards through the exact exchange, and counting the step from it cancels that error.", "As the Fermi level rises through the gap, the defect's charge goes from 0 to −1. (0/−1) lies 0.85 eV above the valence-band top and 0.20 eV below the conduction-band bottom. No positive state was found to be stable in the gap (though the crossing (+1/0) lies only 0.06 eV inside the valence band).", "Counting from the valence-band top, the study from r²SCAN's energies, in the same gap, has (+1/0) at 0.38 eV; (0/−1) at 0.62 eV.", "At a charge of 0, with one unpaired electron and 66% of the atoms' spin on one V, it has 1 Cu at 1.65 Å and 1 Te at 1.82 Å. At a charge of −1, it has 1 V at 1.59 Å.", "At a charge of 0, HSE06 leaves a force of 0.9 eV/Å, net of any in the perfect cell, on an atom, so that state might gain up to some tenths of an eV by relaxing."]}, "run_times": {"this_property": ["Our DFT code, HSE06 single point with band energies (8 atoms, 108 k-points, bands at 5 k-points): 1.9 min on 16 vCPUs (Intel Xeon).", "Our DFT code, HSE06 single point (8 atoms, 108 k-points): 52 s on 16 vCPUs (Intel Xeon).", "Our DFT code, r²SCAN single point with band energies (8 atoms, 108 k-points, bands at 4 k-points): 13 s on 4 vCPUs (Intel Xeon).", "Our DFT code, r²SCAN DFPT Γ-point phonons, permittivity and Born charges with their ground state (8 atoms, 112 k-points, 250-point k-mesh for the density and further k-points of its own for the field's response): 66 s on 16 vCPUs (AMD EPYC).", "pydefect, finite-size charge corrections, 17 runs: 2 to 4 s each on 4 vCPUs, summing to 57 s.", "Our DFT code, HSE06 single point of the perfect supercell for the step to the valence-band top (48 atoms, 1 k-point): 29 s on 16 vCPUs (Intel Xeon).", "Our DFT code, HSE06 single point with band edges for the step to the valence-band top (8 atoms, 125 k-points): 27 s on 16 vCPUs (Intel Xeon).", "Its runs, timed or not, include those on the perfect crystal, and the semilocal search for the defect's structures."]}}